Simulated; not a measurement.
{"formula": "Y2Zn3Sn", "space_group": "Fmmm", "property": "orbital make-up of the electronic states", "method": {"name": "r²SCAN, with Löwdin's projections of the states", "program": "our DFT code", "known_error": "In our tests on 61 crystals, our DFT code and VASP agreed within 0.05 eV on a centre and 1 point on a share nine times in ten, but another choice of orbitals often changes a share by 10 to 60% of itself, and typically moves a centre by 0.1 eV, or by 0.3 for an early metal's d and 0.7 for a metal's p."}, "notes": ["Our DFT code projects the states on free atoms' orbitals, made orthogonal by Löwdin's method, and our own script averages over energy, so counts and shares are approximate.", "A shell's centre is the mean energy of the middle 80% of its filled states, over all its element's atoms, and its marks are the means around their 10% and 90% points. Its count includes its share of the bonds, so a formally empty shell has one too.", "In our tests against measurement (in arXiv:1505.05245 and arXiv:2007.11150), r²SCAN put the d states of Zn and Cd 1.6 to 3.2 eV too high.", "Energies are from the Fermi level, and states are counted down to −17 eV. A shell may have gaps between its marks, so its centre is a mean and needn't be a level. Weight in a distant band can pull a mark far out, and the centre too.", "Densities of states are of both spins, and are converged to about 5%, except beside narrow peaks and in dips. Those at the Fermi level are averaged over about 0.1 eV, so beside a steep edge they take in its tail.", "The rest of the states lies in shells that aren't named, such as most elements' outer s, or in no orbital, as between the atoms. Most metals' empty p shells aren't projected on, so their neighbours' counts and shares take in part of that weight.", "The d shell of Y is wide enough to take in part of the neighbours' states, so its weight in the filled states and at the Fermi level can be too high.", "These states are calculated without spin–orbit coupling, which would split Sn 5p."], "caution": "The crystal's structure or ground state is in some doubt; see the notes after the results.", "values": {"filled_shells": {"Y 4d": {"electrons_per_atom": 2.5, "centre_eV": -2.03, "lower_mark_eV": -6.1, "upper_mark_eV": -0.2}, "Zn 3d": {"electrons_per_atom": 9.9, "centre_eV": -7.46, "lower_mark_eV": -7.8, "upper_mark_eV": -7.1}, "Sn 5s": {"electrons_per_atom": 1.4, "centre_eV": -8.0, "lower_mark_eV": -9.2, "upper_mark_eV": -4.0}, "Sn 5p": {"electrons_per_atom": 3.6, "centre_eV": -2.7, "lower_mark_eV": -5.7, "upper_mark_eV": -1.1}}, "states_at_the_fermi_level_per_eV_per_atom": 0.55, "mean_states_per_eV_per_atom_in_ranges_from_the_fermi_level": {"−1.5 to 0 eV": 0.51, "−0.3 to 0 eV": 0.52, "0 to 0.3 eV": 0.54, "0 to 1.5 eV": 0.41}, "shares_at_the_fermi_level_percent": {"Y 4d": 71, "Sn 5p": 4, "Zn 3d": 1, "the rest": 24}, "states_at_the_fermi_level_per_eV_per_atom_of_its_element": {"Y 4d": 1.17, "Zn 3d": 0.013, "Sn 5s": 0.008, "Sn 5p": 0.13}}, "structure": {"cell": {"a": 7.339, "b": 8.976, "c": 15.526}, "sites": [["Y", "8f", 0.25, 0.25, 0.25], ["Y", "8g", 0.2444, 0, 0], ["Zn", "8i", 0, 0, 0.1608], ["Zn", "16m", 0, 0.2426, 0.0798], ["Sn", "8i", 0, 0, 0.3342]], "relaxed_in": "r²SCAN", "starting_structure": "a calculated one from the Alexandria database"}, "ground_state": {"method": "r²SCAN", "program": "our DFT code", "energy_above_hull_meV_per_atom": 21, "magnetic_order": "ferromagnetic", "kind_of_order_is_decided_in_this_method": false}, "notes_on_the_results": {"notes": ["Within 1.5 eV of the Fermi level the density of states, per eV and atom and averaged over about 0.1 eV, is highest (0.66) at −1.35 eV. It stays above half of that from −2.68 to +0.68 eV, which reaches beyond those 1.5 eV. Within 1.5 eV of the Fermi level it is lowest (0.32) at +0.75 eV.", "The remaining notes are on the crystal's structure and ground state.", "DFT often gives a metal weak moments that the real one lacks, so this one's may not be real."]}, "run_times": {"this_property": ["Our DFT code, r²SCAN single point with density of states, 2 runs (12 atoms, 12×12×12 k-mesh for the density of states, spin-polarised): 1.7 min (7×7×7 k-mesh) and 1.7 min (10×10×10 k-mesh) on 16 vCPUs (AMD EPYC)."]}}